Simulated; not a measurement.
{"formula": "Y2NiCoO6", "space_group": "P2_1/c", "property": "orbital make-up of the electronic states", "method": {"name": "r²SCAN+U (U = 2.4 eV on Ni and 2.3 eV on Co), with Löwdin's projections of the states", "program": "our DFT code", "known_error": "In our tests on eleven compounds of Cr to Ni, VASP's U, which acts on other orbitals than our DFT code's, gave the d states 1 to 9 points more of the valence edge, in one made the lowest empty state another band's, and moved the d states' centre up by up to 0.4 eV and the anion's p down by up to 0.6 in the five where those were compared, while another choice of orbitals often changes a share by 10 to 60% of itself."}, "notes": ["Our DFT code projects the states on free atoms' orbitals, made orthogonal by Löwdin's method, and our own script averages over energy, so counts and shares are approximate.", "A shell's centre is the mean energy of the middle 80% of its filled states, over all its element's atoms, and its marks are the means around their 10% and 90% points. Its count includes its share of the bonds, so a formally empty shell has one too.", "What a shell has below the lowest energy that is counted, as in the 2s bands of N, O and F, is left out, so its count can be short.", "Energies are from the valence-band top, and states are counted down to −12 eV. A shell may have gaps between its marks, so its centre is a mean and needn't be a level. Weight in a distant band can pull a mark far out, and the centre too.", "The U lowers the filled states of the shell that it acts on and raises the empty ones, so these figures depend on its size.", "The shares of the highest filled and the lowest empty state are means over any states that are degenerate with them. Those within 0.3 eV can differ, since a flatter band nearby can outweigh that state.", "The rest of the states lies in shells that aren't named, such as most elements' outer s, or in no orbital, as between the atoms. Most metals' empty p shells aren't projected on, so their neighbours' counts and shares take in part of that weight.", "The d shell of Y is wide enough to take in part of the neighbours' states, so its weight in the filled states can be too high.", "The remaining notes are on the crystal's structure and ground state.", "In our tests on oxides, the gap in r²SCAN with a U missed measured ones by 0.5 eV on average, and was about as often too wide as too narrow.", "r²SCAN+U can choose the wrong magnetic order, or give one to a crystal that really has none."], "caution": "The crystal's structure or ground state is in some doubt; see the notes after the results.", "structure": {"cell": {"a": 5.192, "b": 5.53, "c": 9.048, "beta": 124.8}, "sites": [["Y", "4e", 0.23, 0.0719, 0.7493], ["Ni", "2a", 0, 0, 0], ["Co", "2d", 0.5, 0, 0.5], ["O", "4e", 0.1529, 0.1886, 0.4501], ["O", "4e", 0.2617, 0.7064, 0.4465], ["O", "4e", 0.3597, 0.0315, 0.2582]], "relaxed_in": "r²SCAN+U (U = 2.4 eV on Ni and 2.3 eV on Co)", "starting_structure": "a calculated one from the Alexandria database"}, "values": {"filled_shells": {"Y 4d": {"electrons_per_atom": 1.2, "centre_eV": -3.37, "lower_mark_eV": -5.6, "upper_mark_eV": -1.3}, "Ni 3d": {"electrons_per_atom": 8.2, "centre_eV": -3.05, "lower_mark_eV": -5.5, "upper_mark_eV": -1.0}, "Co 3d": {"electrons_per_atom": 6.9, "centre_eV": -3.84, "lower_mark_eV": -6.0, "upper_mark_eV": -1.0}, "O 2p": {"electrons_per_atom": 5.0, "centre_eV": -2.87, "lower_mark_eV": -5.4, "upper_mark_eV": -0.9}}, "shares_within_0.3_eV_of_the_valence_band_top_percent": {"O 2p": 71, "Ni 3d": 22, "Co 3d": 2, "Y 4d": 2, "the rest": 3}, "shares_within_0.3_eV_of_the_conduction_band_bottom_percent": {"O 2p": 48, "Co 3d": 40, "Y 4d": 3, "Ni 3d": 2, "the rest": 7}, "shares_of_the_highest_filled_state_percent": {"O 2p": 71, "Ni 3d": 24, "Y 4d": 2, "the rest": 3}, "shares_of_the_lowest_empty_state_percent": {"O 2p": 47, "Co 3d": 40, "Y 4d": 3, "Ni 3d": 2, "the rest": 9}, "other_spins_edge_below_the_valence_band_top_eV": 0.48, "other_spins_edge_above_the_conduction_band_bottom_eV": 0.53, "top_and_bottom_have_opposite_spins": false}, "ground_state": {"method": "r²SCAN+U", "program": "our DFT code", "energy_above_hull_meV_per_atom": 0, "magnetic_order": "ferromagnetic"}, "notes_on_the_results": {"notes": ["The remaining notes are on the crystal's structure and ground state.", "Learned potentials relaxed some other structures of this formula and put them higher, and DFT didn't calculate them, so one may still be lower.", "The electrons with a U may settle in several states, and this is the lowest that a search found in this cell."]}, "run_times": {"this_property": ["Our DFT code, r²SCAN+U single point with density of states (20 atoms, 144 k-points, 880-point k-mesh for the density of states, spin-polarised): 2.5 min on 16 vCPUs (AMD EPYC)."]}}